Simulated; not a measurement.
{"material": "amorphous SiO₂", "defect": "P in place of O", "method": "These results are calculated by density functional theory, in the hybrid HSE06 unless a key names another functional. The film is modelled by 6 periodic cells, with no surface, which were chosen from 12 for a low energy, a wide gap and few dangling bonds. First the learned potential PET-MAD-S 1.6 quenched them from the melt at about 80 K/ps, with springs to keep hot anions from pairing. r²SCAN then aged each by keeping whichever of over 100 local disturbances lowered it, and r²SCAN+rVV10 relaxed it to zero stress. Plain r²SCAN then relaxed its atoms once more. Each site is a random O atom of a cell. The film only relaxes about the defect, and isn't melted or annealed with it, so an impurity that was there during growth may be bonded otherwise. Our plane-wave PAW DFT code relaxed each charge at fixed volume and spin, first in r²SCAN (500 eV) from distorted starts and from the neighbouring charges' structures, and then in HSE06 (450 eV) from the best of those, at the k-point (¼, ¼, ¼), with Γ too for the band edges. Spin–orbit coupling and zero-point motion are left out. Charged cells have Kumagai and Oba's correction, and vertical levels that of Gake et al., both in our own code, with the film's dielectric constants from perturbation theory in r²SCAN, at Γ in one to three of its cells.", "known_error": "In our tests, mostly on vacancies, H and main-group guests in oxides and nitrides, a site's thermodynamic level in HSE06 moved by 0.05 eV in VASP at the same structures (root mean square), by 0.2 in a cell four times as large, and by 0.2 with 60% more starts, which moved a mean of six sites by 0.1. Most hardly moved, and a few by 1 eV or more. Those starts moved HSE06's vertical levels by 0.4 eV, and formation energies in both HSE06 and r²SCAN by 0.2, apart from two sites in Si₃N₄. Where we compared them, HSE06's gaps of such cells lay from about 1.5 eV under measured ones (SiO₂ and AlN) to about 1 over (Nb₂O₅), so whether a level near an edge is in a real film's gap isn't settled.", "check_against_measurements": "In HSE06, eleven vertical levels in amorphous oxides were 0.9 eV from measured absorption, photoemission and detrapping energies (root mean square), which misses our bar of 0.6, though an absorption also has the attraction that these leave out. The error in a change was 1.2 eV, against 2.1 for predicting none. HSE06's thermodynamic levels in two silicate glasses failed against redox potentials in melts: under 80% of pairs were in order, and changes were worse than predicting none. A melt compensates each charge and these cells don't, and the errors follow the defect's charge, by about 1 eV for each unit.", "warnings": ["Some of these results are doubtful; see the notes after them."], "definitions": "A level is the Fermi level at which two relaxed charges are equal in energy, whatever barrier lies between them. A vertical level keeps the atoms of its first charge, and has no attraction between electron and hole. Each method's edges are its own highest filled and lowest empty levels of the same cell with nothing added. They can be tail states, and they and the film's own traps can lie on the miscoordinated atoms that a fast quench leaves. U is the level at which a charge gains an electron less that at which it loses one. It is given only at sites where every carrier is on or beside the defect, so its mean needn't be the difference of the mean levels. A carrier counts as spread if under about half of it lies in a sphere of 15 atoms' volume. So small a cell can't hold a shallow, hydrogen-like state. A state with no unpaired electron is spin-restricted. Each method has its own state of each charge, which is the lowest that it found, except that one with a spread carrier has to be 0.7 eV lower to count, and one with a carrier trapped elsewhere 0.5 eV. Charges that weren't tried can be lower, as the film itself can trap further carriers. A bond is any contact within 0.45 Å of the covalent radii's sum that no third atom bridges at over 80°. Formation energies have the Fermi level at the method's own valence edge, and exchange atoms with black P and O₂ molecules. They leave out what the glass itself gained, where undoing the defect shows a gain. An atom's spin or share is that in its Voronoi cell.", "charges_tried": ["+1", "0", "−1"], "site": "5 of 6", "place_angstrom": [2.93, 8.65, 7.65], "bonds_of_the_O_that_was_there_in_r2scan": "Si at 1.60, Si at 1.62 Å", "the_host_cells_atoms_by_number_of_bonds_in_r2scan": {"O": {"2": 72}, "Si": {"4": 36}}, "structure_before_relaxing_made_from_the_r2scan_host": {"lattice_angstrom": [[11.877, -0.06, -0.297], [-0.068, 11.385, -0.465], [-0.317, -0.476, 11.243]], "positions_angstrom": {"O1": [5.76, 6.25, 10.24], "O2": [6.48, -0.36, 7.38], "O3": [9.84, 4.15, 0.96], "O4": [4.8, 6.81, 7.69], "O5": [5.25, 3.54, -0.12], "O6": [11.4, 9.49, 7.95], "O7": [1.22, 1.02, 10.57], "O8": [0.94, 4.47, 8.99], "O9": [3.06, 2.71, 9.34], "O10": [4.76, 6.53, 3.7], "O11": [6.75, 5.13, 1.15], "O12": [8.39, 1.08, 6.36], "O13": [3.46, 5.29, 9.33], "O14": [11.2, 0.19, 5.59], "O15": [4.84, 10.05, 8.8], "O16": [8.43, 9.53, -0.23], "O17": [0.31, 7.93, 6.27], "O18": [10.52, 5.15, 7.31], "O19": [1.69, 4.62, 3.09], "O20": [1.73, 10.85, 5.32], "O21": [11.64, 9.66, 3.37], "O22": [7.74, 4.56, 10.16], "O23": [7.79, 10.16, 4.8], "O24": [3.38, 1.71, 6.04], "O25": [1.14, 8.69, 1.66], "O26": [3.09, -0.08, 7.99], "O27": [7.16, 10.96, 9.42], "O28": [11.54, 10.78, 1.01], "O29": [11.13, 3.67, 3.34], "O30": [5.88, 9.14, 3.41], "O31": [1.48, 3.14, 5.09], "O32": [8.21, 7.13, 0.59], "O33": [2.55, 6.49, 1.58], "O34": [5.38, 1.32, 9.15], "O35": [4.0, 4.14, 4.92], "O36": [0.9, 0.68, 3.74], "O37": [10.39, 8.42, 1.27], "O38": [9.08, 2.22, 2.79], "O39": [0.43, 2.06, 1.6], "O40": [10.5, 5.2, 9.89], "O41": [5.85, 4.47, 8.34], "O42": [8.43, 3.48, 5.41], "O43": [0.14, 6.98, 8.76], "O44": [8.76, 6.06, 5.4], "O45": [2.18, 11.55, 1.0], "O46": [9.72, 10.61, 9.69], "O47": [0.37, 5.49, 5.24], "O48": [2.37, 10.06, 9.78], "O49": [11.27, 2.87, 10.47], "O50": [2.61, 6.65, 6.09], "O51": [4.87, 4.12, 2.52], "O52": [2.78, 4.05, 7.15], "O53": [8.74, 4.79, 3.16], "O54": [9.83, 7.63, 7.18], "O55": [2.08, 3.88, 0.6], "O56": [8.58, 0.67, 0.89], "O57": [3.46, 8.61, 2.96], "O58": [8.94, 10.24, 7.17], "O59": [8.21, 9.15, 2.38], "O60": [7.23, 0.16, 3.11], "O61": [4.5, 8.36, 5.51], "O62": [6.49, 4.88, 4.53], "O63": [12.04, 5.45, 0.88], "O64": [10.86, 0.6, 8.24], "O65": [10.53, 2.55, 6.63], "O66": [8.22, 3.13, 7.99], "O67": [8.02, 5.79, 7.86], "O68": [1.38, 7.4, 3.87], "O69": [1.12, 1.52, 7.31], "O70": [4.06, 1.26, -0.15], "O71": [6.72, 2.42, 1.75], "Si72": [2.38, 0.64, 6.76], "Si73": [1.17, 6.89, 5.38], "Si74": [8.08, 4.83, 4.62], "Si75": [5.0, 4.93, 3.92], "Si76": [8.91, 2.57, 6.63], "Si77": [0.38, 11.02, 4.43], "Si78": [1.68, 5.13, 1.58], "Si79": [2.34, -0.01, 11.17], "Si80": [4.96, 5.73, 8.9], "Si81": [11.41, 1.22, 6.86], "Si82": [0.97, 2.71, 0.21], "Si83": [2.16, 7.78, 2.51], "Si84": [0.64, 4.23, 4.26], "Si85": [2.52, 4.12, 8.73], "Si86": [3.27, 9.99, 8.44], "Si87": [7.87, 1.35, 2.16], "Si88": [11.62, 9.34, 1.76], "Si89": [11.41, 7.98, 7.39], "Si90": [5.91, 3.77, 1.33], "Si91": [10.19, 10.55, 8.15], "Si92": [8.62, 11.03, -0.79], "Si93": [7.47, 4.44, 8.57], "Si94": [5.99, -0.18, 8.91], "Si95": [4.7, 8.15, 3.91], "Si96": [9.28, 6.15, 6.92], "Si97": [3.75, 7.59, 6.74], "Si98": [-0.37, 5.43, 8.9], "Si99": [9.73, 3.69, 2.53], "Si100": [0.83, 0.6, 2.14], "Si101": [4.27, 1.99, 10.14], "Si102": [7.25, 6.03, -0.09], "Si103": [7.87, 10.96, 6.2], "Si104": [8.8, 8.56, 1.0], "Si105": [10.65, 4.21, 11.17], "Si106": [7.23, 10.04, 3.3], "Si107": [2.95, 3.27, 5.77], "P108": [2.93, 8.65, 7.65]}}, "gap_in_hse06_ev": 7.45, "gap_in_r2scan_ev": 6.3, "levels": [{"charges": "+1/0", "above_valence_edge_in_hse06_ev": 2.75, "below_conduction_edge_in_hse06_ev": 4.7, "above_valence_edge_in_r2scan_ev": 1.74}, {"charges": "0/−1", "above_valence_edge_in_hse06_ev": 4.7, "below_conduction_edge_in_hse06_ev": 2.75, "above_valence_edge_in_r2scan_ev": 3.84}], "vertical_levels": [{"from_charge": "+1", "to_charge": "0", "above_valence_edge_in_hse06_ev": 5.72, "below_conduction_edge_in_hse06_ev": 1.73}, {"from_charge": "0", "to_charge": "+1", "above_valence_edge_in_hse06_ev": 0.84, "below_conduction_edge_in_hse06_ev": 6.61}, {"from_charge": "0", "to_charge": "−1", "above_valence_edge_in_hse06_ev": 5.79, "below_conduction_edge_in_hse06_ev": 1.66}, {"from_charge": "−1", "to_charge": "0", "above_valence_edge_in_hse06_ev": 3.49, "below_conduction_edge_in_hse06_ev": 3.96}], "u_by_charge_in_hse06_ev": {"0": 1.95}, "states_in_hse06": [{"charge": "+1", "unpaired_electrons": 0, "carriers": "on or beside the defect", "lowest_of_the_charges_tried_at_fermi_levels": "below 2.75 eV", "formation_energy_in_r2scan_ev": 5.49, "correction_included_in_hse06_ev": 0.5, "bonds_of_the_added_P": "O at 1.86, Si at 2.19, Si at 2.21 Å", "new_bonds_between_anions": ["O17–P108 at 1.86 Å"], "other_minima": [{"uncorrected_energy_over_this_in_hse06_ev": 0.93, "unpaired_electrons": 2}], "unpaired_electrons_tried_in_either_method": [0, 2], "starts": {"HSE06": 2, "r²SCAN": 16}, "largest_force_ev_per_angstrom": 0.033, "relaxed_positions_of_atoms_that_moved_over_0.15_angstrom": {"O1": [5.9, 6.32, 10.21], "O2": [6.31, -0.67, 7.38], "O4": [5.04, 6.83, 7.62], "O5": [5.42, 3.45, -0.16], "O7": [1.26, 1.16, 10.71], "O8": [1.1, 4.58, 9.12], "O10": [4.76, 6.49, 3.55], "O12": [8.17, 0.94, 6.67], "O13": [3.65, 5.31, 9.28], "O14": [11.03, 0.06, 5.6], "O15": [4.55, 9.93, 8.75], "O17": [1.02, 7.92, 6.71], "O18": [10.74, 5.01, 7.35], "O19": [1.6, 4.8, 3.19], "O24": [3.22, 1.7, 6.03], "O25": [1.21, 8.86, 1.66], "O26": [2.83, -0.05, 8.02], "O27": [6.95, 10.68, 9.4], "O29": [11.02, 3.85, 3.46], "O30": [6.01, 9.02, 3.19], "O31": [1.39, 3.28, 5.16], "O34": [5.29, 1.15, 9.1], "O36": [0.75, 0.77, 3.83], "O37": [10.49, 8.49, 1.09], "O38": [9.25, 2.07, 2.7], "O39": [0.43, 2.21, 1.73], "O41": [6.05, 4.56, 8.29], "O42": [8.05, 3.12, 5.33], "O43": [-0.02, 7.0, 8.93], "O44": [8.9, 5.6, 5.4], "O45": [2.2, 11.73, 1.17], "O46": [9.57, 10.47, 9.63], "O47": [0.39, 5.69, 5.31], "O48": [2.21, 10.19, 9.94], "O50": [2.94, 6.49, 5.73], "O53": [8.5, 4.52, 3.14], "O54": [10.19, 7.43, 6.63], "O55": [2.08, 4.01, 0.71], "O56": [8.49, 0.7, 0.72], "O58": [8.83, 10.02, 7.14], "O59": [8.44, 9.11, 2.46], "O60": [7.34, 0.09, 3.02], "O61": [4.74, 8.32, 5.4], "O62": [6.39, 4.94, 4.64], "O64": [10.68, 0.53, 8.19], "O65": [10.32, 2.43, 6.47], "O67": [8.33, 5.87, 7.9], "O68": [1.41, 7.64, 3.93], "O69": [0.91, 1.52, 7.24], "Si72": [2.19, 0.66, 6.73], "Si73": [1.44, 6.9, 5.33], "Si74": [7.94, 4.56, 4.63], "Si76": [8.71, 2.43, 6.62], "Si78": [1.62, 5.26, 1.65], "Si79": [2.34, 0.11, 11.33], "Si80": [5.14, 5.78, 8.87], "Si81": [11.22, 1.15, 6.8], "Si82": [0.99, 2.83, 0.34], "Si83": [2.19, 7.93, 2.52], "Si84": [0.56, 4.37, 4.33], "Si86": [2.96, 10.07, 8.51], "Si91": [10.05, 10.46, 8.1], "Si92": [8.48, 10.92, -0.83], "Si93": [7.65, 4.54, 8.57], "Si94": [5.81, -0.39, 8.89], "Si95": [4.82, 8.1, 3.76], "Si96": [9.52, 5.95, 6.81], "Si97": [4.01, 7.45, 6.54], "Si100": [0.8, 0.73, 2.24], "Si103": [7.71, 10.78, 6.24], "P108": [2.42, 8.01, 7.94]}}, {"charge": "0", "unpaired_electrons": 1, "carriers": "on or beside the defect", "lowest_of_the_charges_tried_at_fermi_levels": "above 2.75 eV and below 4.70 eV", "formation_energy_in_r2scan_ev": 7.23, "bonds_of_the_added_P": "Si at 2.13, Si at 2.17 Å", "atoms_with_most_spin": [{"atom": "P108", "spin": 0.77}], "unpaired_electrons_tried_in_either_method": [1], "starts": {"HSE06": 1, "r²SCAN": 12}, "largest_force_ev_per_angstrom": 0.028, "relaxed_positions_of_atoms_that_moved_over_0.15_angstrom": {"O4": [4.97, 6.56, 7.46], "O5": [5.36, 3.7, -0.19], "O7": [1.32, 1.07, 10.72], "O16": [8.27, 9.61, -0.25], "O27": [7.2, 11.15, 9.38], "O28": [11.66, 10.91, 1.0], "O37": [10.37, 8.63, 1.16], "O39": [0.49, 2.18, 1.71], "O41": [5.93, 4.33, 8.36], "O43": [-0.04, 6.98, 8.85], "O45": [2.32, 11.77, 1.23], "O48": [2.57, 10.24, 10.07], "O50": [2.69, 6.58, 5.79], "O68": [1.21, 7.43, 3.82], "O70": [4.17, 1.49, 0.02], "Si79": [2.49, 0.17, 11.4], "Si80": [5.05, 5.64, 8.81], "Si86": [3.32, 10.04, 8.64], "Si97": [3.83, 7.41, 6.64], "Si100": [0.9, 0.73, 2.25], "P108": [2.6, 8.06, 8.31]}}, {"charge": "−1", "unpaired_electrons": 0, "lowest_of_the_charges_tried_at_fermi_levels": "above 4.70 eV", "formation_energy_in_r2scan_ev": 11.07, "correction_included_in_hse06_ev": 0.32, "bonds_of_the_added_P": "Si at 2.08, Si at 2.12 Å", "unpaired_electrons_tried_in_either_method": [0], "starts": {"HSE06": 1, "r²SCAN": 8}, "largest_force_ev_per_angstrom": 0.037, "relaxed_positions_of_atoms_that_moved_over_0.15_angstrom": {"O4": [4.86, 6.61, 7.45], "O5": [5.32, 3.7, -0.18], "O7": [1.31, 1.01, 10.72], "O16": [8.27, 9.61, -0.21], "O17": [0.22, 7.75, 6.19], "O26": [3.04, -0.11, 8.14], "O28": [11.65, 10.89, 1.03], "O37": [10.34, 8.61, 1.24], "O40": [10.43, 5.04, 9.88], "O43": [-0.04, 6.94, 8.92], "O45": [2.32, 11.73, 1.25], "O48": [2.64, 10.19, 10.13], "O50": [2.64, 6.54, 5.75], "O68": [1.17, 7.33, 3.75], "O70": [4.15, 1.5, 0.07], "Si73": [1.11, 6.79, 5.27], "Si79": [2.5, 0.13, 11.42], "Si86": [3.26, 9.95, 8.63], "Si97": [3.66, 7.46, 6.68], "Si100": [0.9, 0.69, 2.27], "P108": [2.35, 8.12, 8.22]}}], "notes_on_the_results": {"warnings": ["HSE06 often shares a hole between two O in silica, as at five of our six sites of Al there, where spin resonance finds it on one."]}}